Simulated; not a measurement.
{"formula": "La3Bi2Sb", "space_group": "Immm", "property": "relaxed structure and formation energy", "method": {"name": "r²SCAN+rVV10", "program": "dft"}, "notes": ["A learned potential took the relaxation's first steps, and DFT finished it. No distortion of lower symmetry was looked for, except any that an order of spins or orbitals brings, so the crystal may be unstable against one.", "The values with spin–orbit coupling rest on a further run, with no atom moved. All the others leave it out.", "The hull is built from a list of measured and predicted phases of these elements, in the same method. Most of those were relaxed by a learned potential and then loosely by DFT, which in a few left the potential's cell as it was.", "Without spin–orbit coupling, which lowers free atoms of Tl, Pb, Bi and Po, the cohesive energy is too high.", "The states at the Fermi level are averaged over about 0.1 eV.", "A label such as La1 counts that element's sites, in the structure's order.", "The formation energy is relative to double hcp La, rhombohedral Bi and rhombohedral Sb.", "Our list of phases has no other structure of this formula, so none was compared."], "values": {"formation_energy_eV_per_atom": -1.376, "energy_above_hull_meV_per_atom": 1, "cohesive_energy_eV_per_atom": 4.81, "band_gap_eV": 0.0, "states_at_fermi_level_per_eV_per_atom": 0.08, "unenhanced_sommerfeld_coefficient_mJ_per_K2_per_mol_of_atoms": 0.18, "density_g_per_cm3": 7.39, "volume_Å3_per_atom": 35.84, "magnetic_order": "none", "formation_energy_with_spin_orbit_eV_per_atom": -1.374, "band_gap_with_spin_orbit_eV": 0.0, "states_at_fermi_level_with_spin_orbit_per_eV_per_atom": 0.14, "dimensions_of_bonding": 3, "is_polar": false, "nearest_neighbours_Å": {"La–Sb": 3.27, "La–Bi": 3.3}, "neighbours": {"La1": "2 Sb at 3.30 Å and 4 Bi at 3.30 Å", "La2": "2 Sb at 3.27 Å and 4 Bi (2 at 3.30 and 2 at 3.32 Å)", "Bi": "6 La (4 at 3.30 and 2 at 3.32 Å) [octahedron]", "Sb": "6 La (4 at 3.27 and 2 at 3.30 Å) [octahedron]"}, "lowest_mixture_of_other_formulas": [{"formula": "LaBi", "space_group": "Fm-3m", "share_of_atoms": 0.667, "formation_energy_eV_per_atom": -1.305, "structure_is_from": "the Materials Project"}, {"formula": "LaSb", "space_group": "Fm-3m", "share_of_atoms": 0.333, "formation_energy_eV_per_atom": -1.52, "structure_is_from": "the Materials Project"}], "energy_above_that_mixture_meV_per_atom": 1}, "structure": {"cell": {"a": 4.662, "b": 6.595, "c": 13.988}, "sites": [["La", "2a", 0, 0, 0], ["La", "4i", 0, 0, 0.336], ["Bi", "4j", 0.5, 0, 0.1674], ["Sb", "2d", 0.5, 0, 0.5]], "relaxed_in": "r²SCAN+rVV10", "before_relaxation": {"source": "a calculated one from the Alexandria database", "space_group": "Immm", "cell": {"a": 4.683, "b": 6.615, "c": 14.029}, "sites": [["La", "2a", 0, 0, 0], ["La", "4i", 0, 0, 0.3366], ["Bi", "4j", 0.5, 0, 0.1676], ["Sb", "2d", 0.5, 0, 0.5]]}}, "notes_on_the_results": {"notes": ["The relaxed crystal is itself among the listed phases, one from Alexandria.", "No lower state came from starting with parallel spins.", "It has no gap, as the valence and conduction bands overlap, by at least 0.24 eV.", "With spin–orbit coupling it has no gap, as the valence and conduction bands overlap by at least 0.55 eV. Without it there is none, as they overlap by at least 0.24 eV. The two overlaps come from different k-points, so a change in them needn't all be the coupling's."], "on_the_method": {"known_error": "On compounds with a large volume per atom in our tests, it missed measured formation enthalpies by 0.06 eV per atom and volumes by 1.7% on average. Its competing phases and elements may have used any of our builds. Put on one zero, their energies agreed within 0.13 meV per atom in nine of ten, but about one magnetic run in fifty ended in another state."}}, "run_times": {"relaxation_and_ground_state": ["The learned potential PET-MAD, first guess at the structure, which DFT may not use (6 atoms): 14 s on 4 vCPUs (AMD EPYC).", "r²SCAN+rVV10 single point, 4 runs (6 atoms): from 9 s (144 k-points, light settings) to 14 s (144 k-points, spin-polarised, light settings) on 4 vCPUs (AMD EPYC), summing to 44 s.", "r²SCAN+rVV10 relaxation, 2 runs (6 atoms): 10 s (200 k-points, 5 steps) and 16 s (432 k-points, 4 steps) on 16 vCPUs (AMD EPYC).", "r²SCAN+rVV10 single point with band energies, 2 runs (6 atoms, 192 k-points): 9 s (bands at 175 k-points) and 19 s (bands at 599 k-points) on 16 vCPUs (AMD EPYC).", "r²SCAN+rVV10 single point with band energies (6 atoms, 192 k-points, bands at 17 k-points): 11 s on 4 vCPUs (AMD EPYC).", "r²SCAN+rVV10 single point with density of states (6 atoms, 135 k-points, 1,080-point k-mesh for the density of states): 8 s on 16 vCPUs (AMD EPYC).", "r²SCAN+rVV10+SOC single point with density of states (6 atoms, 135 k-points, 1,080-point k-mesh for the density of states): 25 s on 16 vCPUs (AMD EPYC).", "r²SCAN+rVV10+SOC single point with band energies (6 atoms, 135 k-points, bands at 10 k-points): 12 s on 16 vCPUs (AMD EPYC).", "Together these used 31 vCPU-minutes."]}}